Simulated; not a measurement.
{"formula": "CsCo2Cl6", "space_group": "C2/m", "property": "magnetic ground state among collinear orders", "method": {"name": "r²SCAN+U+rVV10 (U = 2.3 eV on Co)", "program": "dft", "known_error": "On oxides and halides with a U in our tests, it told rightly whether a magnet has a net moment or is an antiferromagnet in 158 of 184, missed measured ordered moments by 0.3 μB on average, and gave an order to 10 of 11 that really have none. Its competing phases and elements may have used any of our builds. Put on one zero, their energies agreed within 0.13 meV per atom in nine of ten, but about one magnetic run in fifty ended in another state."}, "notes": ["The moments are spins alone, and a site's is that within a sphere whose radius is about 0.4 of its atom's shortest bond.", "A label such as Cl2 counts that element's sites, in the structure's order.", "In our tests on five chlorides and bromides, the gap in r²SCAN with a U was up to 1.5 eV too narrow."], "caution": "Some of these results are doubtful; see the notes after them.", "structure": {"cell": {"a": 6.855, "b": 10.008, "c": 7.114, "beta": 106.85}, "sites": [["Cs", "2a", 0, 0, 0], ["Co", "4f", 0.25, 0.25, 0.5], ["Cl", "4i", 0.1982, 0, 0.5306], ["Cl", "8j", 0.0742, 0.284, 0.7425]], "relaxed_in": "r²SCAN+U+rVV10 (U = 2.3 eV on Co)", "starting_structure": "a calculated one from the Alexandria database"}, "values": {"magnetic_order": "antiferromagnetic", "kind_of_order_is_decided_in_this_method": false, "net_moment_μB_per_formula_unit": 0.0, "site_moments_μB": {"Co": [2.68, -2.68], "Cl2": [0.09, -0.09], "Cl1": [0.44, -0.44]}, "list_of_orders": [{"order": "the ground state's order (spins opposed in none of the Co–Co pairs at 3.43 Å, none at 5.00 Å and all at 6.95 Å)", "energy_meV_per_magnetic_atom": -0.8}, {"order": "spins opposed in none of the Co–Co pairs at 3.43 Å, none at 5.00 Å and half at 6.95 Å", "energy_meV_per_magnetic_atom": -0.4}, {"order": "parallel spins", "energy_meV_per_magnetic_atom": 0}, {"order": "spins opposed in half of the Co–Co pairs at 3.43 Å, half at 5.00 Å and half at 6.95 Å", "energy_meV_per_magnetic_atom": 0.2}, {"order": "spins opposed in none of the Co–Co pairs at 3.43 Å, all at 5.00 Å and all at 6.95 Å", "energy_meV_per_magnetic_atom": 0.6}]}, "ground_state": {"method": "r²SCAN+U+rVV10", "program": "dft", "energy_above_hull_meV_per_atom": 87}, "notes_on_the_results": {"notes": ["By their coarse meshes of k-points, the list's energies can be several meV off.", "The crystal's relaxation moved far from the starting structure.", "The crystal's relaxation began in space group C2/c with 18 atoms in the primitive cell, and ended within 0.03 Å of the higher symmetry of space group C2/m.", "The magnetic order is undecided, since the lowest states are too close to rank with confidence. One of them has a net moment of 1.0 μB per formula unit, and the values are for another. Spins are parallel out to 6.85 Å, and opposed in all of the Co–Co pairs at 6.94 Å and in all at 7.11 Å. The spins form alternating (001) layers, 6.8 Å apart. The pairs that Cl bridges at over 140° are Co–Cl–Co at 5.00 Å (159°), all parallel.", "This is the lowest state found from 22 collinear starts. The list's distances and energies, per Co, are from rougher runs with fewer k-points, on the structure relaxed from parallel spins. With the two compared states relaxed and with the full k-points, this state lies 0.8 meV per Co below parallel spins. The gap depends on the order: in r²SCAN+U+rVV10 and on the same k-points, another state, with a net moment of 1.0 μB per formula unit, has a gap that is 0.06 eV narrower. The list leaves out further states, from +1.3 up.", "The electrons with a U may settle in several states, and this is the lowest that a search found in this cell."]}}